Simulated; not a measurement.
{"formula": "Rb2LiAsO4", "space_group": "Cmc2_1", "property": "relaxed structure and formation energy", "method": {"name": "r²SCAN", "program": "dft", "known_error": "On oxides and halides in our tests, it missed measured formation enthalpies by 0.07 eV per atom and volumes by 1% on average. Its competing phases and elements may have used any of our builds. Put on one zero, their energies agreed within 0.13 meV per atom in nine of ten, but about one magnetic run in fifty ended in another state."}, "notes": ["A learned potential took the relaxation's first steps, and DFT finished it. No distortion of lower symmetry was looked for, except any that an order of spins or orbitals brings, so the crystal may be unstable against one.", "The hull is built from a list of measured and predicted phases of these elements, in the same method. Most of those were relaxed by a learned potential and then loosely by DFT, which in a few left the potential's cell as it was.", "A label such as Rb1 counts that element's sites, in the structure's order.", "The formation energy is relative to bcc Rb, bcc Li, black As (not its usual form) and O₂ molecules.", "Our list of phases has no other structure of this formula, so none was compared.", "The gap in r²SCAN is typically 20 to 30% too narrow, by our tests."], "structure": {"cell": {"a": 5.803, "b": 11.713, "c": 7.876}, "sites": [["Rb", "4a", 0, 0.0583, 0], ["Rb", "4a", 0, 0.3962, 0.1483], ["Li", "4a", 0, 0.2039, 0.4192], ["As", "4a", 0, 0.3103, 0.7055], ["O", "4a", 0, 0.1666, 0.6732], ["O", "4a", 0, 0.3665, 0.5062], ["O", "8b", 0.2373, 0.355, 0.8107]], "relaxed_in": "r²SCAN", "before_relaxation": {"source": "a measured one from the Crystallography Open Database", "space_group": "Cmc2_1", "cell": {"a": 5.821, "b": 11.711, "c": 7.924}, "sites": [["Rb", "4a", 0, 0.0578, 0], ["Rb", "4a", 0, 0.3959, 0.1535], ["Li", "4a", 0, 0.2065, 0.4211], ["As", "4a", 0, 0.3104, 0.7086], ["O", "4a", 0, 0.1679, 0.6763], ["O", "4a", 0, 0.3682, 0.5116], ["O", "8b", 0.2357, 0.3539, 0.8139]]}}, "values": {"formation_energy_eV_per_atom": -1.942, "energy_above_hull_meV_per_atom": 0, "cohesive_energy_eV_per_atom": 4.11, "band_gap_eV": 4.58, "gap_is_direct": false, "least_direct_gap_eV": 4.62, "density_g_per_cm3": 3.93, "volume_Å3_per_atom": 16.73, "magnetic_order": "none", "dimensions_of_bonding": 3, "is_polar": true, "nearest_neighbours_Å": {"As–O": 1.69, "Li–O": 1.88, "Rb–O": 2.84}, "neighbours": {"Rb1": "8 O at 2.87 to 3.20 Å and 1 Li at 3.14 Å", "Rb2": "10 O (6 at 2.84 to 3.03 and 4 at 3.47 to 3.55 Å) and 1 Li at 3.10 Å", "Li": "4 O (2 at 1.88, 1 at 2.02 and 1 at 2.05 Å) [LiO₄, with angles of 83, 108, 111 and 120°]", "As": "4 O (2 at 1.69 and 2 at 1.70 Å) [AsO₄ tetrahedron, angles 104 to 112°]", "O1 and O2": "1 As at 1.70 Å, 1 Li at 2.02 to 2.05 Å and 4 Rb at 2.84 to 3.03 Å", "O3": "1 As at 1.69 Å, 1 Li at 1.88 Å and 5 Rb at 3.03 to 3.55 Å"}, "shortest_distances_of_other_pairs_Å": {"Rb–As": 3.47, "Rb–Rb": 3.66}, "lowest_mixture_of_other_formulas": [{"formula": "Rb3AsO4", "space_group": "Pnma", "share_of_atoms": 0.667, "formation_energy_eV_per_atom": -1.857, "structure_is_by_analogy": true}, {"formula": "Li3AsO4", "space_group": "Pmn2_1", "share_of_atoms": 0.333, "formation_energy_eV_per_atom": -2.087, "structure_is_from": "the Materials Project"}], "energy_above_that_mixture_meV_per_atom": -8}, "measured": ["Measured at an unlisted temperature: a = 5.821 Å, b = 11.711 Å and c = 7.924 Å (Schneidersmann and Hoppe, Zeitschrift für anorganische und allgemeine Chemie 610, 103, 1992; COD 1534651). The relaxed volume is 0.9% smaller. In the measured cell, the relaxed fractional coordinates put every atom within 0.04 Å of its measured place.", "Measured: volume 16.88 Å³/atom (diffraction)."], "notes_on_the_results": {"notes": ["Through its 4 O, Li shares an edge with 1 As, and corners with 2 As. Through its 4 O, As shares an edge with 1 Li, and corners with 2 Li. That count leaves out Rb.", "The relaxed crystal is itself among the listed phases, one from the Materials Project, and the Materials Project or the COD lists a sample in its space group.", "No moments survive from a start with parallel spins.", "The band gap is indirect, from the zone-boundary point k = (0, 1, 0) to Γ. The least direct gap lies at Γ. Here k is in the reciprocal axes of the conventional cell."]}, "run_times": {"relaxation_and_ground_state": ["r²SCAN single point, 2 runs (16 atoms): 17 s (45 k-points, spin-polarised) and 31 s (160 k-points) on 4 vCPUs (AMD EPYC).", "r²SCAN relaxation (16 atoms, 45 k-points, 5 steps): 24 s on 4 vCPUs (AMD EPYC).", "r²SCAN single point with band energies (16 atoms, 45 k-points, bands at 67 k-points): 11 s on 16 vCPUs (AMD EPYC).", "r²SCAN single point with band energies (16 atoms, 45 k-points, bands at 15 k-points): 17 s on 4 vCPUs (AMD EPYC).", "Together these used 8.9 vCPU-minutes."]}}